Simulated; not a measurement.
{"title": "On α-AlF₃(01-12) at its fivefold site, BCl₃ hands one Cl to one Al atom that has 2 already, and leaves with one of the surface's halogen atoms", "sort": "barrier of a ligand exchange", "process": "A model of a step in thermal atomic layer etching. Materials and reagents are varied systematically, so this pair needn't be a known or workable etch.", "equation": "F* + BCl₃ → Cl* + BFCl₂", "notation": "A star marks what is bound to the surface. Each gas is the one written molecule, though some would condense or form dimers, as those of Al and Ga do strongly.", "surface": "α-AlF₃(01-12) at its fivefold site. The reacting atom is one of the top Al atoms, chosen for its low coordination. Before any exchange it has 5 F as neighbours, of which no F is terminal. Only paths that hand the ligand to that atom were searched. It already carries 2 Cl in place of as many of the surface's F, in the lowest form that a search with the potential and DFT's relaxations found. That state may be metastable, since the learned potential met a form 0.21 eV below its own lowest, in which a ligand was no longer bonded to the reacting atom, and which DFT didn't calculate.", "series": [{"series": "On fluorides and fluorinated surfaces, BCl₃ hands one Cl to a metal atom that has 2 already, and leaves with one of the surface's halogen atoms", "what_changes": "the surface", "here": "α-AlF₃(01-12) at its fivefold site"}, {"series": "On surfaces of AlF₃, BCl₃ hands one Cl to a metal atom that has 2 already, and leaves with one of the surface's halogen atoms", "what_changes": "the face or the site", "here": "α-AlF₃(01-12) at its fivefold site"}, {"series": "On α-AlF₃(01-12) at its fivefold site, a reagent hands one Cl to one Al atom that has 2 already, and leaves with one of the surface's halogen atoms", "what_changes": "the reagent", "here": "BCl₃"}, {"series": "On α-AlF₃(01-12) at its fivefold site, BCl₃ hands one Cl after another to one Al atom", "what_changes": "the number that the atom has already", "here": 2}], "method": {"slab": "The slab was cut from the crystal, at r²SCAN+rVV10's lattice, as a stoichiometric and nonpolar one whose ending the learned potential PET-MAD chose. Both its sides were relaxed in r²SCAN+rVV10 before its lowest atoms were held. For this record DFT relaxed all but the 56 held atoms of the slab's 192 (Al₄₈Cl₂F₁₄₂), in a periodic cell of 13.87 by 13.87 Å at 88° (1.92 nm²) that is 25 Å high.", "dft": "Plane-wave PAW DFT, with a cutoff of 570 eV (around which the plane waves fade out), the Γ point alone, Gaussian smearing of 0.02 eV and a dipole correction. Each gas is one molecule in a box, at the same cutoff. Structures were converged on r²SCAN+rVV10's own forces, to 0.03 eV/Å unless a doubt says otherwise, by our optimiser, in which a learned potential only chooses the next point. Each energy is then a single point with a search for lower electronic states, magnetic ones included. The values in HSE06-D3(BJ), rev-vdW-DF2, RPBE and ωB97M-V are such single points on r²SCAN+rVV10's structures, and not those methods' own minima or saddles. RPBE has no dispersion term, so can put a state that dispersion binds, as it does a large adsorbed molecule, far too high.", "search": "Paths were searched with the potential PET-MAD (PET-MAD-S 1.6, learned from r²SCAN without spin), with D3(BJ) added. From 48 choices of reacting atoms it relaxed 200 poses with the bonds half made, tried to climb from 32 of them to saddles, and drove the bonds from 52 other starts, and found 2 paths, repeats included. The choices were of these sorts: B goes to a terminal F that isn't bonded to that Al atom; B goes to a bridging F of the same Al atom; B goes to a bridging F that isn't bonded to that Al atom. One of the lowest paths was then tried in DFT. A lower path, or another reaction altogether, may exist. Any barrier between the gas and the path's start wasn't searched for in DFT. Where a path's products lie above its saddle, it was ranked mostly by their energy in the potential.", "zero_point_terms": "They are harmonic, from the vibrations of 17 atoms at and around the reacting bonds, with all the others held."}, "known_errors": ["This sort missed our check against the temperatures at which chlorosilanes begin to exchange Cl for F on fluoride powders, which tests only an order. Over 14 cases, the path's highest point over the free reagent in r²SCAN+rVV10 put 16 of 22 like pairs (73%) in the measured order, where the mark was 75% and chance gives 50%. No other reagent or sort of surface was tested. Si(CH₃)₄, which doesn't react, lay above SiCl₄ on 5 of the 5 fluorides that have both values, where the mark was 5 of 6. No single step's measured barrier was found.", "A search with twice the effort and another seed led DFT to a highest saddle or a product over 0.1 eV lower in 8 of 28 repeated cases (by up to 1.19 eV), and to another sort of outcome in 3. On bare oxides alone, it found a lower one in 4 of 7. A finer k-mesh changed 14 cases' energies by 0.003 eV on average (0.4% of their mean size), and by at most 0.01.", "Molecules and crystals passed our check of the changes between like cases, against measured or tabulated enthalpies, which include the vibrations that these energies lack. r²SCAN+rVV10's mean errors, with their shares of the enthalpies' mean size, were 0.17 eV (5%) for 19 sublimations of halides, 0.10 eV (9%) for 13 gaseous dimers and adducts, 0.31 eV (33%) for 9 gas reactions that each exchange two to four F for Cl (half of it from InF₃ alone) and 0.33 eV (35%) for 4 reactions that form gaseous acetylacetonates. In the first two groups its values mostly lie above the enthalpies. On r²SCAN+rVV10's structures the four shares were 4, 8, 50 and 52% in HSE06-D3(BJ); 11, 10, 39 and 46% in rev-vdW-DF2; 43, 42, 41 and 53% in RPBE; 4, 5, 35 and 24% in ωB97M-V.", "Energies are electronic ones, extrapolated to no smearing, with no zero-point, thermal or entropy terms and no spin–orbit coupling. They hold for this slab and coverage, and the slab's size wasn't varied for this case.", "No deeper bound state was searched for in this case."], "doubts": ["Some of these results are doubtful; see the notes after them."], "reacting_bonds": {"site_and_mechanism": "B goes to a terminal F that isn't bonded to that Al atom", "bonds_to_form": ["Cl195–Al16", "B193–F176"], "bonds_to_break": ["B193–Cl195"], "bonds_free_to_break_or_stay": ["F176–Al15"]}, "outcome": "No saddle was found, and the barrier is unknown. A rough scan of the bonds' lengths rose 2.94 eV above both the path's start and the products apart.", "values": [{"quantity": "barrier", "definition": "No saddle was found, in r²SCAN+rVV10. The other methods didn't test that.", "eV": null}, {"quantity": "adsorption energy", "definition": "The energy of the path's start less that of the reactants apart. It's negative where the gas binds. That state is a chemically bound adduct, with B193–F176 formed. Only places near the reacting sites were searched.", "eV": {"r²SCAN+rVV10": -1.11, "HSE06-D3(BJ)": -1.04, "rev-vdW-DF2": -0.85, "RPBE": 0.13, "ωB97M-V": -1.12}, "agreement": "The slab's 4 methods with dispersion agree on the sign, and span 0.27 eV, or 24% of r²SCAN+rVV10's value. RPBE, without dispersion, has the opposite sign to r²SCAN+rVV10.", "zero_point_term_to_add_eV": {"r²SCAN+rVV10": 0.04}}, {"quantity": "reaction energy, with further reactions", "definition": "The energy of the products apart less that of the reactants apart. It's negative where the step releases energy. The surface after was relaxed from this path's end, and may not be in its lowest form. It isn't that of the equation as written, since other bonds have changed too (in the surface after the step, Al16–Cl192 parted).", "eV": {"r²SCAN+rVV10": -0.35, "HSE06-D3(BJ)": -0.42, "rev-vdW-DF2": -0.32, "RPBE": -0.34, "ωB97M-V": -0.39}, "agreement": "The slab's 4 methods with dispersion agree on the sign, and span 0.10 eV, or 29% of r²SCAN+rVV10's value. RPBE, without dispersion, has the same sign as r²SCAN+rVV10.", "zero_point_term_to_add_eV": {"r²SCAN+rVV10": 0.01}}], "notes": ["Once the gas had left, the ligand moved to another atom, from Al16 to Al15."], "states": {"about": "All of these are r²SCAN+rVV10's, unless a key names another method. An atom's number is its place in the cell, and a bonded neighbour is any atom within about 1.3 times the sum of the covalent radii, which at a saddle can be a mere contact. Energies count from the surface before the step, with any arriving gas far away. Stiff vibrations are the harmonic ones above 1300 cm⁻¹, of the atoms around the reacting bonds alone. A slab's gap and edges are those of the whole thin slab at its k-points, surface states and underside included, so they aren't the material's own. Where a molecule has no bound empty level, its LUMO is a state of its box. The dipole is the whole cell's, and is positive where its positive end is on top.", "in_order": [{"state": "the surface before the step", "is": "a minimum", "lengths_Å": {"F176–Al15": 1.66}, "bonded_neighbours_Å": {"Al15": "F176 1.66, F101 1.78, F98 1.84, F97 1.85, F139 1.85, F99 1.89", "Al16": "F101 1.77, F100 1.80, F103 1.80, F102 1.82, Cl191 2.24, Cl192 2.58", "F176": "Al15 1.66"}, "bader_charges_e": {"Al15": 2.66, "Al16": 2.61, "F176": -0.87}, "gap_eV": {"r²SCAN+rVV10": 6.1, "HSE06-D3(BJ)": 7.08}, "band_edges_from_the_vacuum_eV": {"r²SCAN+rVV10": {"highest_filled": -9.32, "lowest_empty": -3.22}, "HSE06-D3(BJ)": {"highest_filled": -10.05, "lowest_empty": -2.97}}, "dipole_e_Å": 0.25}, {"state": "the arriving gas", "is": "a molecule of BCl₃", "lengths_Å": {"B193–Cl195": 1.74}, "bonded_neighbours_Å": {"B193": "Cl194 1.74, Cl195 1.74, Cl196 1.74", "Cl195": "B193 1.74"}, "bader_charges_e": {"B193": 2.12, "Cl195": -0.71}, "homo_lumo_gap_eV": {"r²SCAN+rVV10": 5.6, "HSE06-D3(BJ)": 6.52}}, {"state": "the path's start", "is": "a minimum", "energy_eV": -1.11, "lengths_Å": {"Cl195–Al16": 4.84, "B193–F176": 1.52, "B193–Cl195": 1.96, "F176–Al15": 1.8}, "bonded_neighbours_Å": {"Al15": "F101 1.76, F139 1.78, F176 1.80, F98 1.81, F99 1.81, F97 1.82", "Al16": "F101 1.79, F103 1.79, F100 1.80, F102 1.82, Cl191 2.22, Cl192 2.57", "F176": "B193 1.52, Al15 1.80", "B193": "F176 1.52, Cl196 1.77, Cl194 1.78, Cl195 1.96", "Cl195": "B193 1.96, Al31 2.36"}, "bader_charges_e": {"Al15": 2.66, "Al16": 2.61, "F176": -0.89, "B193": 2.17, "Cl195": -0.71, "sum over the atoms from the gas": 0.04}, "gap_eV": {"r²SCAN+rVV10": 5.1, "HSE06-D3(BJ)": 6.01}, "dipole_e_Å": 0.26, "other_bonds_since_the_reactants": "Al31–Cl195 formed"}, {"state": "the path's end", "is": "no minimum, but the point to which the atoms were dragged", "energy_eV": 2.59, "lengths_Å": {"Cl195–Al16": 2.72, "B193–F176": 1.39, "B193–Cl195": 3.21, "F176–Al15": 2.06}, "other_bonds_since_the_reactants": "Al31–Cl195 formed, and Al16–Cl192 parted"}, {"state": "the surface after the step", "is": "a minimum", "lengths_Å": {"Cl195–Al16": 4.64}, "bonded_neighbours_Å": {"Al15": "F101 1.80, F97 1.84, F98 1.84, F139 1.86, F99 1.90, Cl195 2.14", "Al16": "F102 1.74, F100 1.75, F101 1.77, F103 1.78, Cl191 2.20", "Cl195": "Al15 2.14"}, "bader_charges_e": {"Al15": 2.63, "Al16": 2.62, "Cl195": -0.81}, "gap_eV": {"r²SCAN+rVV10": 5.25, "HSE06-D3(BJ)": 6.17}, "band_edges_from_the_vacuum_eV": {"r²SCAN+rVV10": {"highest_filled": -8.65, "lowest_empty": -3.4}, "HSE06-D3(BJ)": {"highest_filled": -9.31, "lowest_empty": -3.14}}, "dipole_e_Å": 0.03, "other_bonds_since_the_reactants": "Al15–Cl195 formed, and Al16–Cl192 parted"}, {"state": "the leaving gas", "is": "a molecule of BCl₂F", "lengths_Å": {"B193–F176": 1.31}, "stiff_vibrations_per_cm": [1323], "bonded_neighbours_Å": {"F176": "B193 1.31", "B193": "F176 1.31, Cl194 1.74, Cl196 1.74"}, "bader_charges_e": {"F176": -0.84, "B193": 2.27}, "homo_lumo_gap_eV": {"r²SCAN+rVV10": 6.59, "HSE06-D3(BJ)": 7.53}}]}, "structures": {"about": "Positions in Å of the reacting groups and the atoms that hold them, with the vacuum along +z. The minima and saddles are r²SCAN+rVV10's. The slab is periodic in its plane, so two bonded atoms may be printed a cell apart.", "the path's start": "Al15 11.12 7.36 14.78; Al16 11.18 3.89 14.68; Al31 7.63 7.34 14.75; F97 12.88 7.14 15.14; F98 11.47 9.12 14.58; F99 11.44 7.06 13.03; F100 12.77 4.24 13.90; F101 10.90 5.63 14.98; F102 10.50 4.09 13.00; F103 11.38 2.13 14.40; F139 9.40 7.63 14.39; F176 10.81 7.64 16.54; Cl191 9.37 3.52 15.92; Cl192 12.94 4.04 16.55; B193 9.83 7.72 17.69; Cl194 9.58 9.45 18.04; Cl195 8.19 6.90 17.00; Cl196 10.44 6.67 18.98", "the surface after the step": "Al15 11.10 7.36 14.89; Al16 11.00 3.87 14.58; Al31 7.60 7.36 14.54; F97 12.91 7.07 15.09; F98 11.49 9.09 14.39; F99 11.39 6.99 13.05; F100 12.71 4.08 14.35; F101 10.88 5.58 15.01; F102 10.48 4.14 12.94; F103 11.23 2.12 14.36; F139 9.34 7.56 14.34; Cl191 9.34 3.50 15.98; Cl192 13.99 4.40 16.94; Cl195 10.65 7.86 16.92"}, "notes_on_the_results": {"doubts": ["By the path's end, Al16–Cl192 parted too. The equation doesn't show that, and the energies include it."]}, "run_times": ["search for low forms with the learned potential PET-MAD and D3(BJ), 3 runs (192 atoms): 2,365 to 3,221 s each on 16 vCPUs (AMD EPYC).", "r²SCAN+rVV10 relaxation, with the learned potential PET-MAD choosing the steps, 10 runs (192 to 196 atoms): 56 to 389 s each on 16 vCPUs (AMD EPYC, Intel Xeon).", "r²SCAN+rVV10 single point, with a search for lower electronic states, 12 runs (192 to 196 atoms): 81 to 205 s each on 16 vCPUs (AMD EPYC, AMD EPYC 9755, Intel Xeon, Intel Xeon 6975P-C, Intel Xeon Platinum 8488C).", "search for a molecule's low forms with the learned potential OrbMol-v2, 2 runs (4 atoms): 10 to 11 s each on 8 vCPUs (AMD EPYC).", "search for the step's paths with the learned potential PET-MAD and D3(BJ) (196 atoms): 20,483 s on 16 vCPUs (AMD EPYC).", "r²SCAN+rVV10 relaxation of a molecule in the DFT code, with the learned potential PET-MAD choosing the steps, 3 runs (4 atoms): 17 to 18 s each on 8 vCPUs (AMD EPYC, AMD EPYC 9755).", "r²SCAN+rVV10 single point of a molecule in the DFT code, with a search for lower electronic states, 5 runs (4 atoms): 17 to 38 s each on 8 vCPUs (AMD EPYC).", "r²SCAN+rVV10 search for saddles and their ends in the DFT code, with the learned potential PET-MAD choosing the steps (196 atoms): 5,898 s on 16 vCPUs (Intel Xeon).", "rev-vdW-DF2 single point of a molecule in the DFT code, with a search for lower electronic states, 4 runs (4 atoms): 12 to 36 s each on 8 vCPUs (AMD EPYC).", "RPBE single point of a molecule in the DFT code, with a search for lower electronic states, 4 runs (4 atoms): 7 to 18 s each on 8 vCPUs (AMD EPYC).", "HSE06-D3(BJ) single point of a molecule in the DFT code, with a search for lower electronic states, 4 runs (4 atoms): 13 to 36 s each on 8 vCPUs (AMD EPYC).", "ωB97M-V single point of a molecule in the DFT code, with a search for lower electronic states, 4 runs (4 atoms): 33 to 93 s each on 8 vCPUs (AMD EPYC).", "rev-vdW-DF2 single point, with a search for lower electronic states, 4 runs (192 atoms): 57 to 115 s each on 16 vCPUs (AMD EPYC, Intel Xeon 6975P-C).", "RPBE single point, with a search for lower electronic states, 4 runs (192 atoms): 40 to 57 s each on 16 vCPUs (AMD EPYC).", "HSE06-D3(BJ) single point, with a search for lower electronic states (192 atoms): 18 s on one H100.", "ωB97M-V single point, with a search for lower electronic states (192 atoms): 37 s on one H100.", "rev-vdW-DF2 single points on 2 structures in the DFT code, with a search for lower electronic states (196 atoms): 218 s on 16 vCPUs (AMD EPYC 9755).", "RPBE single points on 2 structures in the DFT code, with a search for lower electronic states (196 atoms): 141 s on 16 vCPUs (Intel Xeon).", "HSE06-D3(BJ) single points on 2 structures in the DFT code, with a search for lower electronic states (196 atoms): 37 s on one H100.", "ωB97M-V single points on 2 structures in the DFT code, with a search for lower electronic states (196 atoms): 80 s on one H100.", "r²SCAN+rVV10 force constants by finite differences in the DFT code, 3 runs (192 to 196 atoms): 847 to 1,572 s each on 16 vCPUs (AMD EPYC, Intel Xeon).", "r²SCAN+rVV10 force constants by finite differences in the DFT code, 2 runs (4 atoms): 57 to 60 s each on 8 vCPUs (AMD EPYC).", "HSE06-D3(BJ) single point, with a search for lower electronic states, 3 runs (192 atoms): 16 to 23 s each on one H200.", "ωB97M-V single point, with a search for lower electronic states, 3 runs (192 atoms): 45 s each on one H200.", "r²SCAN+rVV10 relaxation of a molecule in the DFT code, with the learned potential OrbMol-v2 choosing the steps, 2 runs (4 atoms): 14 to 22 s each on 16 vCPUs (AMD EPYC)."]}